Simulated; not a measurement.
{"formula": "ZnSnSi2O6", "space_group": "C2/c", "property": "effective masses", "method": {"name": "r²SCAN without spin–orbit coupling or phonons, as the bare bands' conductivity masses, averaged over each edge's carriers at 300 K", "program": "The DFT code and BoltzTraP2 26.3.1", "known_error": "We have no test on bands as narrow as its holes', whose masses depend strongly on the functional, and whose real carriers often hop as small polarons, while in our tests the electrons' masses of 12 semiconductors were 8% off HSE06's."}, "notes": ["A carrier's mass is the harmonic mean over directions.", "The distance to the next band is the least at one k-point, among the states within 0.1 eV of the edge.", "Coordinates of k are in the reciprocal axes of the conventional cell.", "The remaining notes are on the crystal's structure and ground state.", "The gap in r²SCAN is typically 20 to 30% too narrow, by our tests."], "caution": "Some of these results are doubtful; see the notes after them.", "structure": {"cell": {"a": 10.815, "b": 9.629, "c": 5.437, "beta": 110.2}, "sites": [["Zn", "4e", 0, 0.2132, 0.25], ["Sn", "4e", 0, 0.6498, 0.25], ["Si", "8f", 0.2285, 0.0945, 0.7192], ["O", "8f", 0.0905, 0.1812, 0.6179], ["O", "8f", 0.1441, 0.3071, 0.167], ["O", "8f", 0.2277, -0.0084, 0.9586]], "relaxed_in": "r²SCAN", "starting_structure": "a calculated one from the Materials Project"}, "values": {"electron_mass_mₑ": 1.5, "electron_masses_by_direction_mₑ": {"at 19° from c": 0.91, "at 19° from the normal to the bc plane": 2.1, "along b": 2.1}, "electron_density_of_states_mass_mₑ": 3.0, "effective_density_of_conduction_states_at_300_K_per_cm3": 1.3e+20, "conduction_bottom_at": "near k = (0.75, 0, −0.04)", "distance_to_the_next_conduction_band_eV": 0.16, "hole_mass_mₑ": 5.3, "hole_masses_by_direction_mₑ": {"at 3° from c": 2.1, "at 3° from the normal to the bc plane": 19, "along b": 22}, "hole_density_of_states_mass_mₑ": 5.6, "effective_density_of_valence_states_at_300_K_per_cm3": 3.3e+20, "valence_top_at": "Γ", "distance_to_the_next_valence_band_eV": 0.47}, "ground_state": {"method": "r²SCAN", "program": "dft", "energy_above_hull_meV_per_atom": 86, "magnetic_order": "none"}, "notes_on_the_results": {"notes": ["HSE06 puts the conduction bottom at zone-boundary point k = (1, 0, 0), so the electrons' masses may differ from these.", "The remaining notes are on the crystal's structure and ground state.", "The crystal's relaxation moved far from the starting structure."]}, "run_times": {"this_property": ["r²SCAN single point with band energies, 5 runs (20 atoms, 40 k-points): from 8 s (bands at 60 k-points) to 18 s (bands at 265 k-points) on 16 vCPUs (AMD EPYC), summing to 64 s.", "r²SCAN single point with band energies (20 atoms, 40 k-points, bands at 1 k-point): 11 s on 4 vCPUs (Intel Xeon).", "BoltzTraP2, band interpolation and Boltzmann transport (20 atoms, 4 bands, 566 irreducible k-points): 4 s on 4 vCPUs (Intel Xeon).", "Together these used 18 vCPU-minutes."]}}